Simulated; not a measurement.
{"formula": "ThPuBr6", "space_group": "R-3", "property": "magnetic ground state among collinear orders", "method": {"name": "r²SCAN+U (U = 1 eV on Pu)", "program": "dft", "known_error": "Our tests don't give its error for the magnetic order of a compound of Np or Pu, and it can choose the wrong order, or give one to a crystal that really has none."}, "notes": ["The moments are spins alone, and a site's is that within a sphere whose radius is about 0.4 of its atom's shortest bond.", "The values with spin–orbit coupling rest on a further run, with no atom moved and the spins started along c. All the others leave it out. A small change in an actinide's spin doesn't show that the coupling matters little.", "The moments on plutonium are the spins alone, without the orbital moment, which opposes the spin and is usually as large or larger. The real moments on plutonium, and their order, may be quite different, or they may vanish. With five 5f electrons plutonium's real moment is about 1 μB at most, and with six it is zero, so a larger spin here doesn't mean a larger real moment.", "The ground state's two gaps alone don't show whether spin–orbit coupling has inverted the bands.", "With spin–orbit coupling a gap in r²SCAN+U is usually too narrow, unless the bands are inverted, so it needn't be nearer the real one than the gap without."], "caution": "Some of these results are doubtful; see the notes after them.", "structure": {"cell": {"a": 7.179, "c": 20.151}, "sites": [["Th", "3a", 0, 0, 0], ["Pu", "3b", 0, 0, 0.5], ["Br", "18f", -0.0126, 0.3194, 0.0814]], "relaxed_in": "r²SCAN+U (U = 1 eV on Pu)", "starting_structure": "a calculated one from the Alexandria database"}, "values": {"magnetic_order": "ferromagnetic", "kind_of_order_is_decided_in_this_method": true, "net_moment_μB_per_formula_unit": 6.0, "magnetisation_T": 0.23, "site_moments_μB": {"Th": 0.07, "Pu": 5.54}, "with_spin_orbit": {"sizes_of_spin_moments_μB": {"Pu": 5.36}, "net_spin_moment_μB_per_formula_unit": 5.85}, "without_it_on_the_same_k_points": {"sizes_of_spin_moments_μB": {"Pu": 5.54}, "net_spin_moment_μB_per_formula_unit": 6.0}, "list_of_orders": [{"order": "parallel spins", "energy_meV_per_magnetic_atom": 0}, {"order": "spins opposed in 2/3 of the Pu–Pu pairs at 7.18 Å and 2/3 at 7.89 Å", "energy_meV_per_magnetic_atom": 1.3}, {"order": "spins opposed in 2/3 of the Pu–Pu pairs at 7.18 Å and 1/3 at 7.89 Å", "energy_meV_per_magnetic_atom": 1.5}, {"order": "spins opposed in none of the Pu–Pu pairs at 7.18 Å and all at 7.89 Å", "energy_meV_per_magnetic_atom": 1.5}]}, "ground_state": {"method": "r²SCAN+U", "program": "dft", "energy_above_hull_meV_per_atom": 30}, "notes_on_the_results": {"notes": ["By their coarse meshes of k-points, the list's energies can be several meV off.", "The spins lie 7.2 Å or more apart and hardly couple, so they would be paramagnetic at all but the lowest temperatures.", "This is the lowest state found from four collinear starts. The list's distances and energies, per Pu, are from rougher runs with fewer k-points, on the structure relaxed from parallel spins. With the full k-points, and relaxed only where that promised a gain, the best other state lies 1.3 meV per Pu higher.", "The electrons with a U may settle in several states, and this is the lowest that a search found in this cell."]}}